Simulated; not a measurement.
{"material": "amorphous SiO₂/largely crystalline HfO₂ with an oxide layer of 75% Be and 25% Li", "family": "dipole layers between amorphous silica and largely crystalline hafnia", "design": {"dopant": "Li", "codopant": "Be", "share": 75}, "added_cations_1e14_per_cm2": {"Be": 5.44, "Li": 1.81}, "method": "Learned potentials made this structure. NEP89 quenched the two films, and PET-MAD relaxed them, and then, with every mass set to 25 u, melted the middle of the stack at 5000 K, held it at 3200 K for 4.5 ps, cooled it to 1400 K in 9 ps and then to 100 K, and relaxed it. r²SCAN at 500 eV (PAW, Γ point, dipole correction) then relaxed it for up to 12 steps, towards 0.12 eV/Å. Atoms tagged 0 stayed where the potentials put them, and those tagged 2 moved as one body. The undoped stacks' and crystalline oxides' values were calculated beforehand in the DFT code, with the same PAW files. A threshold shift is the vacuum step of a blank, which is the same stack with a layer of HfO₂, less this stack's.", "check_against_measurements": "This method missed its check: for six elements, differences between mean shifts were 0.32 V off, where 0.25 was allowed and predicting no change gives 0.44. That supports a large change's direction, and not its size. The other quantities are unchecked. No measured shift was compared for Be. No measured shift was compared for Li.", "limits": "There is no silicon channel, gate metal or fixed charge, and the layer was put at the interface by hand. The potentials have no explicit long-range electrostatics. PET-MAD's energies favour large dipoles more than r²SCAN's do, so it probably exaggerates differences between layers. The slab's free faces can set its gap. The melt's height is fixed by an assumed volume for each oxide, which the added thickness mostly repeats.", "note": "This is one small glass. Its step scatters from glass to glass by 0.6 to 1.2 V, depending on the layer, so only the mean of many is a prediction. A state's shares are as the DFT code divides it among the atoms, and another division would give other shares.", "zero_of_the_shifts": "The blank only adds HfO₂ to HfO₂, which should shift nothing, yet its vacuum step lies 0.26 ± 0.05 V from that of the stack with no layer, for an unknown cause. So the zero of these shifts is unsure by about that much, and those from the blank were mostly more negative than the measured ones. This layer's mean shift is negative from the blank and positive from the stack with no layer, so the calculation doesn't show which way it moves a threshold.", "threshold_shift_of_all_cells_V": {"mean": -0.21, "standard_error": 0.079, "cells": 128, "mean_from_the_stack_with_no_layer": 0.055}, "r2SCAN": {"vacuum_step_hafnia_less_silica_eV": -1.149, "slab_gap_eV": 3.847, "highest_filled_state_shares": {"O": 0.93, "Si": 0.0, "Hf": 0.05, "Li": 0.02, "Be": 0.0}, "lowest_empty_state_shares": {"O": 0.4, "Si": 0.0, "Hf": 0.57, "Li": 0.0, "Be": 0.02}, "threshold_shift_V": -0.128, "largest_force_left_eV_per_angstrom": 0.109, "dopants": {"Be": {"effective_coordination_number": 3.25, "oxygen_bond_angstrom": 1.602, "share_of_its_oxygens_on_Si": 0.36, "share_of_its_oxygens_on_Hf": 0.79}, "Li": {"effective_coordination_number": 2.36, "oxygen_bond_angstrom": 1.895, "share_of_its_oxygens_on_Si": 0.8, "share_of_its_oxygens_on_Hf": 0.4}}, "Si_O_Si_bridges": 42, "oxygens_on_one_Si": 12, "O_O_bonds": 0}, "structure_from_the_learned_potentials": {"cell_angstrom": [10.5, 10.5, 28.0], "elements": "O O O O O O Si O Si Si Si O O O O O Si Si Si O O O O O O Si Si Si O O O Si O O O O Si O O O O Si O O O O Si Si O O Si Si O O Si O O O O O Si Si Si Si O O O Si O O O Si O O Hf O O Hf Hf Hf O O O Hf O O O O Hf O O O Hf O O Hf O O O O Hf O Hf O O Hf O O O O O O Hf Hf Hf O Hf Hf O O O Hf Hf O Hf O O O Hf O Hf O O O O O O O O Hf Hf O O Hf Li Be Be O O O Be Be O Be O O Be Li O", "tags": "010001100100101110101101100111011110100001101111011100001100000110101010222211121121122122122121222111221222211122111111122211121211212121222211111111111111111", "positions_angstrom": [[2.609, 7.785, 8.447], [6.609, 1.62, 15.004], [5.663, 5.964, 8.664], [4.306, 8.141, 6.499], [8.296, 1.01, 6.335], [6.485, 2.427, 12.281], [6.349, 9.046, 13.099], [8.242, 5.737, 7.659], [5.286, 4.387, 8.598], [10.369, 7.668, 11.816], [10.488, 8.053, 6.613], [6.395, 3.799, 7.588], [4.126, 3.234, 11.971], [2.153, 3.563, 5.879], [5.614, 3.664, 10.002], [1.326, 9.77, 9.546], [2.613, 3.741, 11.839], [8.825, 5.439, 6.172], [1.278, 8.181, 9.287], [3.838, 4.085, 7.936], [5.134, 1.081, 10.508], [2.278, 4.965, 12.828], [0.274, 1.742, 6.168], [7.025, 9.679, 10.092], [2.443, 10.127, 13.027], [6.728, 1.001, 6.666], [0.624, 3.317, 6.413], [3.413, 8.917, 13.467], [7.736, 6.983, 9.914], [10.141, 0.749, 11.04], [6.477, 1.127, 8.293], [5.875, 0.128, 9.42], [1.84, 2.389, 12.34], [9.777, 6.27, 12.228], [7.138, 8.045, 12.147], [6.797, 8.0, 7.683], [0.961, 3.35, 9.532], [1.538, 8.068, 6.095], [9.853, 0.628, 8.363], [2.889, 5.972, 6.423], [6.051, 10.086, 6.242], [2.286, 6.039, 14.041], [1.42, 1.801, 9.439], [4.785, 4.361, 5.519], [4.789, 9.057, 12.624], [2.2, 4.119, 10.3], [5.338, 2.569, 11.16], [0.388, 0.563, 9.612], [9.567, 6.902, 5.875], [10.244, 3.495, 10.642], [5.247, 8.699, 15.72], [7.814, 8.403, 10.725], [9.976, 4.324, 5.843], [4.895, 9.647, 8.563], [7.15, 6.618, 8.476], [6.222, 2.207, 5.682], [0.191, 8.606, 13.12], [1.124, 7.472, 10.728], [7.487, 4.775, 5.41], [0.604, 3.731, 7.967], [3.409, 4.463, 6.402], [5.507, 8.925, 7.245], [6.265, 3.812, 5.968], [7.136, 1.572, 13.504], [2.648, 7.5, 13.387], [0.049, 7.833, 8.264], [1.937, 4.798, 17.068], [2.859, 7.511, 6.863], [9.376, 8.653, 10.908], [9.984, 9.557, 6.264], [7.064, 10.497, 13.048], [9.77, 0.587, 6.756], [8.85, 3.657, 20.576], [1.857, 8.908, 20.583], [7.101, 10.321, 21.062], [3.601, 1.262, 22.59], [0.22, 8.312, 16.8], [3.33, 1.256, 16.766], [1.468, 3.406, 18.461], [5.352, 2.408, 22.164], [1.865, 10.388, 17.009], [3.844, 9.158, 15.037], [3.606, 8.953, 22.542], [10.294, 2.184, 12.366], [3.476, 5.732, 15.066], [1.854, 6.186, 20.774], [7.103, 6.512, 22.586], [7.162, 7.813, 18.631], [7.102, 5.071, 21.06], [1.853, 3.658, 20.579], [0.804, 6.03, 14.855], [5.356, 3.655, 20.578], [3.602, 10.32, 21.065], [3.9, 4.909, 18.863], [8.852, 8.906, 20.58], [3.821, 5.832, 17.009], [0.104, 6.512, 22.588], [5.351, 0.934, 20.776], [7.103, 1.263, 22.586], [8.943, 6.472, 17.29], [0.546, 6.327, 17.452], [2.804, 1.833, 14.832], [8.852, 2.409, 22.161], [3.604, 3.703, 22.536], [2.509, 7.217, 17.671], [1.855, 7.657, 22.166], [1.853, 0.935, 20.775], [0.102, 1.263, 22.588], [3.604, 6.51, 22.586], [6.858, 0.026, 18.921], [7.683, 2.801, 18.052], [3.283, 2.443, 18.388], [0.103, 10.322, 21.064], [3.603, 5.071, 21.06], [9.044, 8.411, 18.389], [0.305, 3.343, 14.397], [5.344, 3.468, 18.505], [10.42, 0.716, 17.23], [8.966, 4.387, 15.58], [1.327, 2.271, 16.689], [5.726, 9.948, 16.625], [5.353, 7.658, 22.162], [1.853, 2.408, 22.164], [0.102, 8.954, 22.539], [5.642, 9.008, 18.537], [3.651, 9.804, 18.847], [5.305, 1.856, 17.254], [8.852, 0.932, 20.774], [1.772, 8.903, 18.448], [5.351, 8.906, 20.577], [7.222, 1.056, 16.879], [0.064, 10.056, 18.946], [5.353, 6.183, 20.771], [0.13, 4.871, 18.909], [7.1, 8.954, 22.536], [0.52, 0.817, 13.712], [7.103, 3.705, 22.538], [6.968, 4.903, 19.016], [0.1, 3.705, 22.535], [0.102, 5.073, 21.061], [8.853, 7.658, 22.165], [8.854, 6.185, 20.774], [0.258, 7.467, 19.092], [7.708, 4.922, 17.177], [9.333, 5.168, 10.923], [0.863, 9.936, 13.169], [9.262, 2.862, 15.027], [5.033, 7.573, 16.862], [8.623, 2.296, 13.53], [10.258, 2.198, 18.668], [8.899, 2.824, 19.147], [10.32, 4.782, 14.816], [9.1, 1.723, 16.074], [1.452, 2.605, 15.179], [8.676, 10.045, 17.144], [5.682, 4.715, 16.833], [2.158, 1.192, 13.501], [10.493, 7.907, 14.893], [6.357, 8.388, 14.594]]}, "structure_after_r2SCAN": {"cell_angstrom": [10.5, 10.5, 28.0], "elements": "O O O O O O Si O Si Si Si O O O O O Si Si Si O O O O O O Si Si Si O O O Si O O O O Si O O O O Si O O O O Si Si O O Si Si O O Si O O O O O Si Si Si Si O O O Si O O O Si O O Hf O O Hf Hf Hf O O O Hf O O O O Hf O O O Hf O O Hf O O O O Hf O Hf O O Hf O O O O O O Hf Hf Hf O Hf Hf O O O Hf Hf O Hf O O O Hf O Hf O O O O O O O O Hf Hf O O Hf Li Be Be O O O Be Be O Be O O Be Li O", "tags": "010001100100101110101101100111011110100001101111011100001100000110101010222211121121122122122121222111221222211122111111122211121211212121222211111111111111111", "positions_angstrom": [[2.609, 7.785, 8.447], [6.497, 1.812, 14.883], [5.663, 5.964, 8.664], [4.306, 8.141, 6.499], [8.296, 1.01, 6.335], [6.46, 2.494, 12.194], [6.331, 9.193, 13.04], [8.242, 5.737, 7.659], [5.286, 4.387, 8.598], [10.352, 7.729, 11.774], [10.488, 8.053, 6.613], [6.395, 3.799, 7.588], [4.075, 3.254, 11.926], [2.153, 3.563, 5.879], [5.601, 3.68, 9.988], [1.341, 9.791, 9.51], [2.585, 3.825, 11.797], [8.825, 5.439, 6.172], [1.28, 8.201, 9.272], [3.838, 4.085, 7.936], [5.082, 1.102, 10.475], [2.29, 5.082, 12.744], [0.274, 1.742, 6.168], [7.002, 9.701, 10.091], [2.393, 10.293, 12.848], [6.728, 1.001, 6.666], [0.624, 3.317, 6.413], [3.377, 9.086, 13.272], [7.7, 6.988, 9.93], [10.178, 0.755, 11.053], [6.477, 1.127, 8.293], [5.854, 0.143, 9.415], [1.779, 2.502, 12.307], [9.769, 6.335, 12.22], [7.137, 8.129, 12.164], [6.797, 8.0, 7.683], [0.943, 3.373, 9.525], [1.538, 8.068, 6.095], [9.853, 0.628, 8.363], [2.889, 5.972, 6.423], [6.051, 10.086, 6.242], [2.261, 6.242, 13.877], [1.415, 1.828, 9.449], [4.785, 4.361, 5.519], [4.793, 9.261, 12.49], [2.167, 4.181, 10.259], [5.284, 2.588, 11.121], [0.396, 0.578, 9.609], [9.567, 6.902, 5.875], [10.206, 3.535, 10.605], [5.106, 8.954, 15.61], [7.789, 8.425, 10.718], [9.976, 4.324, 5.843], [4.895, 9.647, 8.563], [7.15, 6.618, 8.476], [6.222, 2.207, 5.682], [0.165, 8.732, 13.026], [1.11, 7.498, 10.707], [7.487, 4.775, 5.41], [0.604, 3.731, 7.967], [3.409, 4.463, 6.402], [5.507, 8.925, 7.245], [6.265, 3.812, 5.968], [7.118, 1.699, 13.432], [2.656, 7.651, 13.129], [0.049, 7.833, 8.264], [1.819, 5.08, 16.914], [2.859, 7.511, 6.863], [9.354, 8.677, 10.837], [9.984, 9.557, 6.264], [7.114, 10.612, 13.011], [9.77, 0.587, 6.756], [8.722, 3.988, 20.413], [1.73, 9.239, 20.42], [6.973, 10.653, 20.898], [3.473, 1.593, 22.427], [0.087, 8.572, 16.664], [3.257, 1.464, 16.754], [1.359, 3.696, 18.314], [5.224, 2.74, 22.001], [1.708, 10.636, 16.837], [3.717, 9.303, 14.862], [3.478, 9.284, 22.378], [10.252, 2.254, 12.333], [3.439, 6.0, 14.93], [1.726, 6.518, 20.61], [6.976, 6.844, 22.422], [7.029, 8.136, 18.497], [6.974, 5.403, 20.897], [1.725, 3.99, 20.416], [0.78, 6.261, 14.666], [5.228, 3.986, 20.414], [3.474, 10.652, 20.902], [3.769, 5.216, 18.715], [8.724, 9.237, 20.416], [3.695, 6.125, 16.873], [-0.024, 6.844, 22.425], [5.223, 1.266, 20.613], [6.975, 1.594, 22.423], [8.809, 6.766, 17.152], [0.413, 6.601, 17.317], [2.744, 1.992, 14.768], [8.724, 2.741, 21.998], [3.476, 4.035, 22.372], [2.371, 7.5, 17.524], [1.727, 7.988, 22.002], [1.725, 1.267, 20.612], [-0.026, 1.595, 22.425], [3.477, 6.842, 22.423], [6.721, 0.341, 18.756], [7.579, 3.118, 17.913], [3.182, 2.735, 18.297], [-0.025, 10.654, 20.901], [3.475, 5.403, 20.896], [8.913, 8.696, 18.238], [0.251, 3.541, 14.279], [5.231, 3.784, 18.359], [10.302, 1.006, 17.083], [8.922, 4.682, 15.41], [1.249, 2.536, 16.582], [5.531, 10.258, 16.47], [5.226, 7.99, 21.998], [1.725, 2.74, 22.0], [-0.026, 9.285, 22.376], [5.514, 9.319, 18.39], [3.517, 10.198, 18.638], [5.208, 2.167, 17.136], [8.725, 1.264, 20.61], [1.632, 9.189, 18.282], [5.223, 9.238, 20.414], [7.111, 1.349, 16.769], [-0.062, 10.351, 18.79], [5.226, 6.515, 20.608], [-0.014, 5.15, 18.749], [6.972, 9.286, 22.373], [0.481, 0.92, 13.707], [6.975, 4.037, 22.374], [6.859, 5.234, 18.844], [-0.028, 4.036, 22.372], [-0.025, 5.404, 20.898], [8.726, 7.99, 22.001], [8.726, 6.516, 20.61], [0.127, 7.754, 18.95], [7.592, 5.208, 17.006], [9.278, 5.222, 10.912], [0.815, 10.08, 13.042], [9.202, 3.145, 14.916], [4.893, 7.87, 16.791], [8.576, 2.468, 13.45], [10.145, 2.496, 18.535], [8.8, 3.153, 18.994], [10.273, 5.028, 14.603], [8.981, 2.033, 15.966], [1.414, 2.82, 15.077], [8.551, 10.334, 17.004], [5.564, 5.007, 16.68], [2.113, 1.315, 13.468], [10.396, 8.124, 14.789], [6.253, 8.575, 14.547]]}, "run_times": ["melt and quench of 2 cells with the learned potential PET-MAD, 64 runs (159 atoms): 2,230 to 5,603 s each on 4 vCPUs (AMD EPYC, Intel Xeon).", "r²SCAN relaxation, 128 runs (159 atoms): 107 to 1,411 s each on 16 vCPUs (AMD EPYC, Intel Xeon).", "HSE06 single point, 4 runs (159 atoms): 487 to 757 s each on 16 vCPUs (AMD EPYC, Intel Xeon)."]}